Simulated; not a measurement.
{"formula": "La3AlSn2", "space_group": "Pnma", "property": "magnetic ground state among collinear orders", "method": {"name": "r²SCAN", "program": "dft", "known_error": "On metals with no moment on V to Ni or in an f shell in our tests, it told rightly whether a magnet has a net moment or is an antiferromagnet in 4 of 7, gave moments to 7 of 18 that have no magnetic order, and made weak magnets' moments several times too large. Its competing phases and elements may have used any of our builds. Put on one zero, their energies agreed within 0.13 meV per atom in nine of ten, but about one magnetic run in fifty ended in another state."}, "notes": ["The moments are spins alone, and a site's is that within a sphere whose radius is about 0.4 of its atom's shortest bond.", "A label such as La1 counts that element's sites, in the structure's order.", "The values with spin–orbit coupling rest on a further run, with no atom moved and the spins started along c. All the others leave it out.", "r²SCAN can give a metal moments that are too large, or that the real one lacks, and can choose the wrong order."], "caution": "Some of these results are doubtful; see the notes after them.", "structure": {"cell": {"a": 12.95, "b": 4.567, "c": 12.714}, "sites": [["La", "4c", 0.0553, 0.25, 0.1177], ["La", "4c", 0.206, 0.25, 0.7944], ["La", "4c", 0.3805, 0.25, 0.06], ["Al", "4c", 0.1345, 0.25, 0.3654], ["Sn", "4c", 0.3052, 0.25, 0.4958], ["Sn", "4c", 0.4753, 0.25, 0.8129]], "relaxed_in": "r²SCAN", "starting_structure": "a calculated one from the Alexandria database"}, "values": {"magnetic_order": "antiferromagnetic", "kind_of_order_is_decided_in_this_method": true, "net_moment_μB_per_formula_unit": 0.0, "site_moments_μB": {"La1": [0.17, -0.17], "La2": [0.13, -0.13], "La3": [0.04, -0.04]}, "with_spin_orbit": {"sizes_of_spin_moments_μB": {"La": {"from": 0.04, "to": 0.17}}}, "without_it_on_the_same_k_points": {"sizes_of_spin_moments_μB": {"La": {"from": 0.04, "to": 0.17}}}, "list_of_orders": [{"order": "the ground state's order (spins opposed in all of the La1–La1 pairs at 7.30 Å)", "energy_meV_per_magnetic_atom": -5.6}, {"order": "spins opposed in half of the La1–La1 pairs at 7.30 Å", "energy_meV_per_magnetic_atom": -3.7}, {"order": "parallel spins (0.2 μB on only half of the La)", "energy_meV_per_magnetic_atom": 0.0}, {"order": "parallel spins", "energy_meV_per_magnetic_atom": 0}]}, "ground_state": {"method": "r²SCAN", "program": "dft", "energy_above_hull_meV_per_atom": 58}, "notes_on_the_results": {"notes": ["By their coarse meshes of k-points, the list's energies can be several meV off.", "Spins are parallel out to 4.23 Å, and opposed in all of the La1–La2 pairs at 4.45 Å and in none at 4.55 Å.", "This is the lowest state found from 11 collinear starts. The list's distances and energies, per magnetic atom, are from rougher runs with fewer k-points, on the structure relaxed from parallel spins. With the full k-points, and relaxed only where that promised a gain, this state lies 5.3 meV per magnetic atom below parallel spins. Relaxing this order promised next to no gain, so its structure is the one to which the parallel start relaxed. The list leaves out the state without moments, which lies at +22. The atoms that count as magnetic here are 2/3 of the La."]}}